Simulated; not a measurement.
{"formula": "Nb5ZnB2", "space_group": "I4/mcm", "property": "electric field gradients and quadrupole couplings", "method": {"name": "r²SCAN", "program": "dft", "known_error": "In our tests on 74 crystals, 83 quadrupole couplings of various elements lay typically 10% from the measured ones, and within 25% four times in five, though small ones can be far off."}, "notes": ["The gradients are for atoms at rest. Vzz is the tensor's principal value of largest size. A coupling is the size of eQVzz/h, for the isotope's tabulated quadrupole moment Q (Stone, IAEA, INDC(NDS)-0833, 2021). A site's number counts its element's sites in the structure's order."], "caution": "Some of these results are doubtful; see the notes after them.", "structure": {"cell": {"a": 6.27, "c": 11.735}, "sites": [["Nb", "4c", 0, 0, 0], ["Nb", "16l", 0.1722, 0.6722, 0.1339], ["Zn", "4a", 0, 0, 0.25], ["B", "8h", 0.3886, 0.8886, 0]], "relaxed_in": "r²SCAN", "starting_structure": "a calculated one from the Alexandria database"}, "values": {"sites": {"Nb1": {"Vzz_1e21_V_per_m2": 7.46, "asymmetry": 0.0, "isotope": "93Nb", "quadrupole_coupling_size_MHz": 57.7, "highest_NQR_line_MHz": 9.62}, "Nb2": {"Vzz_1e21_V_per_m2": -4.04, "asymmetry": 0.34, "isotope": "93Nb", "quadrupole_coupling_size_MHz": 31.3, "highest_NQR_line_MHz": 5.16}, "Zn": {"Vzz_1e21_V_per_m2": 1.0, "asymmetry": 0.0, "isotope": "67Zn", "quadrupole_coupling_size_MHz": 2.94, "highest_NQR_line_MHz": 0.882}, "B": {"Vzz_1e21_V_per_m2": 0.48, "asymmetry": 0.2, "Vzz_axis": "at right angles to c (towards a neighbouring B)", "isotope": "11B", "quadrupole_coupling_size_MHz": 0.466, "highest_NQR_line_MHz": 0.235}}}, "ground_state": {"method": "r²SCAN", "program": "dft", "energy_above_hull_meV_per_atom": 81, "magnetic_order": "none"}, "notes_on_the_results": {"notes": ["By Löwdin's projections, B's p orbital along the axis of Vzz holds 0.82 electrons, and the two across it 0.93 each on average. These counts move charge from anions to cations, so they compare only between sites with like neighbours, and to about 0.03 electron. In our tests an imbalance of under 0.2 electron followed the gradient poorly.", "At Nb1, Nb2 and Zn, a coarser mesh of k-points may change the gradient by up to a quarter, or by 0.04 × 10²¹ V/m² where it is small."]}, "run_times": {"this_property": ["r²SCAN single point with electric field gradients (16 atoms, 800 k-points): 9 s on 16 vCPUs (AMD EPYC).", "r²SCAN single point with electric field gradients (16 atoms, 432 k-points): 33 s on 4 vCPUs (Intel Xeon).", "r²SCAN single point (16 atoms, 432 k-points): 50 s on 4 vCPUs (Intel Xeon).", "Together these used 7.9 vCPU-minutes."]}}